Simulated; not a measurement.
{"formula": "CaMg3GeN4", "space_group": "Cm", "property": "elastic stiffness", "method": {"name": "r²SCAN, from the stresses under strains of about 1% with the atoms relaxed, at 0 K", "program": "dft", "known_error": "In our tests of r²SCAN on semiconductors and insulators without moments, the bulk modulus was typically 6% from the measured one (167 crystals), and the shear modulus 4%, mostly too high (57)."}, "notes": ["The constants are the independent ones, in Voigt's notation, with x along a and y in the plane of a and b.", "The first three moduli are a polycrystal's, as Hill's means of Reuss's and Voigt's bounds, and they give the sound speeds and the Debye temperature. The hydrostatic bulk modulus is a single crystal's, in the limit of zero pressure. The minimum conductivity is Cahill's estimate of what vibrations alone would carry in the same solid fully disordered, at high temperature, and isn't the crystal's.", "An elastically stable crystal can still have unstable vibrations.", "The remaining notes are on the crystal's structure and ground state.", "The gap in r²SCAN is typically 20 to 30% too narrow, by our tests."], "structure": {"cell": {"a": 11.378, "b": 3.296, "c": 8.249, "beta": 131.99}, "sites": [["Ca", "2a", 0, 0, 0], ["Mg", "2a", 0.1413, 0, 0.7886], ["Mg", "2a", 0.3381, 0, 0.5367], ["Mg", "2a", 0.7895, 0, 0.152], ["Ge", "2a", 0.5856, 0, 0.3785], ["N", "2a", 0.1395, 0, 0.5378], ["N", "2a", 0.3815, 0, 0.1127], ["N", "2a", 0.5566, 0, 0.8377], ["N", "2a", 0.7257, 0, 0.333]], "relaxed_in": "r²SCAN", "starting_structure": "a calculated one, made by putting other elements into a structure from the Materials Project or the Crystallography Open Database and relaxing it with the learned potential PET-OMat"}, "values": {"bulk_modulus_GPa": 120, "shear_modulus_GPa": 69.3, "young_modulus_GPa": 174, "poisson_ratio": 0.26, "elastically_stable": true, "elastic_constants_GPa": {"C11": 198, "C12": 67.6, "C13": 91.0, "C22": 253, "C23": 56.9, "C33": 201, "C44": 53.6, "C55": 93.8, "C66": 67.8, "C15": 1.6, "C25": -12.7, "C35": -19.5, "C46": 8.1}, "density_g_per_cm3": 3.49, "hydrostatic_bulk_modulus_GPa": 119, "bulk_modulus_bounds_GPa": [119, 120], "shear_modulus_bounds_GPa": [66.6, 72.1], "universal_anisotropy_index": 0.42, "bulk_over_shear_modulus": 1.72, "young_moduli_along_x_y_z_GPa": [147, 224, 152], "linear_compressibilities_along_x_y_z_per_TPa": [2.75, 2.57, 3.1], "longitudinal_sound_speed_km_per_s": 7.79, "transverse_sound_speed_km_per_s": 4.46, "mean_sound_speed_km_per_s": 4.95, "debye_temperature_K": 631, "minimum_lattice_thermal_conductivity_W_per_m_K": 1.7}, "ground_state": {"method": "r²SCAN", "program": "dft", "energy_above_hull_meV_per_atom": 47, "magnetic_order": "none"}, "notes_on_the_results": {"notes": ["The remaining notes are on the crystal's structure and ground state.", "The crystal lies 47 meV per atom above another structure of this formula, one built by analogy with a form of CaMg₃SiN₄, in space group I4_1/a."]}, "run_times": {"this_property": ["r²SCAN relaxation in a fixed cell for the elastic constants, 5 runs (9 atoms, 160 k-points): from 13 s (5 steps) to 22 s (4 steps) on 16 vCPUs (AMD EPYC), summing to 88 s.", "r²SCAN relaxation in a fixed cell for the elastic constants, 4 runs (9 atoms, 160 k-points): from 14 s (1 step) to 36 s (5 steps) on 4 vCPUs, summing to 99 s.", "Together these used 30 vCPU-minutes."]}}